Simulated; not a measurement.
{"formula": "SrCdBi2", "space_group": "I4/mmm", "property": "orbital make-up of the electronic states", "method": {"name": "r²SCAN+rVV10, with Löwdin's projections of the states", "program": "our DFT code", "known_error": "In our tests on 61 crystals, our DFT code and VASP agreed within 0.05 eV on a centre and 1 point on a share nine times in ten, but another choice of orbitals often changes a share by 10 to 60% of itself, and typically moves a centre by 0.1 eV, or by 0.3 for an early metal's d and 0.7 for a metal's p."}, "notes": ["Our DFT code projects the states on free atoms' orbitals, made orthogonal by Löwdin's method, and our own script averages over energy, so counts and shares are approximate.", "A shell's centre is the mean energy of the middle 80% of its filled states, over all its element's atoms, and its marks are the means around their 10% and 90% points. Its count includes its share of the bonds, so a formally empty shell has one too.", "In our tests against measurement (in arXiv:1505.05245 and arXiv:2007.11150), r²SCAN put the d states of Zn and Cd 1.6 to 3.2 eV too high.", "Energies are from the Fermi level, and states are counted down to −17 eV. A shell may have gaps between its marks, so its centre is a mean and needn't be a level. Weight in a distant band can pull a mark far out, and the centre too.", "Densities of states are of both spins, and are converged to about 5%, except beside narrow peaks and in dips. Those at the Fermi level are averaged over about 0.1 eV, so beside a steep edge they take in its tail.", "The rest of the states lies in shells that aren't named, such as most elements' outer s, or in no orbital, as between the atoms. Most metals' empty p shells aren't projected on, so their neighbours' counts and shares take in part of that weight.", "The empty d shell of Sr is projected on for the shares, and not for the counts.", "The d shell of Sr is wide enough to take in part of the neighbours' states, so its weight at the Fermi level can be too high.", "These states are calculated without spin–orbit coupling, which would split Bi 6p."], "structure": {"cell": {"a": 4.614, "c": 23.257}, "sites": [["Sr", "4e", 0, 0, 0.1143], ["Cd", "4d", 0, 0.5, 0.25], ["Bi", "4c", 0, 0.5, 0], ["Bi", "4e", 0, 0, 0.3347]], "relaxed_in": "r²SCAN+rVV10", "starting_structure": "a calculated one from the Materials Project"}, "values": {"filled_shells": {"Cd 4d": {"electrons_per_atom": 10.0, "centre_eV": -9.47, "lower_mark_eV": -9.8, "upper_mark_eV": -9.2}, "Bi 6s": {"electrons_per_atom": 1.9, "centre_eV": -10.88, "lower_mark_eV": -11.8, "upper_mark_eV": -7.4}, "Bi 6p": {"electrons_per_atom": 4.1, "centre_eV": -2.3, "lower_mark_eV": -5.0, "upper_mark_eV": -0.7}}, "states_at_the_fermi_level_per_eV_per_atom": 0.19, "mean_states_per_eV_per_atom_in_ranges_from_the_fermi_level": {"−1.5 to 0 eV": 0.52, "−0.3 to 0 eV": 0.17, "0 to 0.3 eV": 0.14, "0 to 1.5 eV": 0.27}, "shares_at_the_fermi_level_percent": {"Bi 6p": 67, "Sr 4d": 26, "Bi 6s": 3, "the rest": 3}, "states_at_the_fermi_level_per_eV_per_atom_of_its_element": {"Sr 4d": 0.2, "Cd 4d": 0.002, "Bi 6s": 0.013, "Bi 6p": 0.26}}, "ground_state": {"method": "r²SCAN+rVV10", "program": "our DFT code", "energy_above_hull_meV_per_atom": 0, "magnetic_order": "none"}, "notes_on_the_results": {"notes": ["Within 1.5 eV of the Fermi level the density of states, per eV and atom and averaged over about 0.1 eV, is highest (0.92) at −1.40 eV. Within 1.5 eV of the Fermi level it is lowest (0.13) at +0.05 eV."]}, "run_times": {"this_property": ["Our DFT code, r²SCAN+rVV10 single point with density of states, 2 runs (8 atoms, 8×8×8 k-mesh, 15×15×15 k-mesh for the density of states): 28 to 33 s each on 16 vCPUs (AMD EPYC).", "Of these, the runs added for the analysis of the shells (methods run: r²SCAN+rVV10) used 7.5 vCPU-minutes.", "Of these, the runs added for the analysis of the Fermi level (methods run: r²SCAN+rVV10) used 8.8 vCPU-minutes.", "A calculation may also rest on runs that weren't added for it."]}}